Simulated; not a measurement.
{"formula": "RbK2H3", "space_group": "P-3m1", "property": "electric field gradients and quadrupole couplings", "method": {"name": "r²SCAN", "program": "dft", "known_error": "In our tests on 74 crystals, 83 quadrupole couplings of various elements lay typically 10% from the measured ones, and within 25% four times in five, though small ones can be far off."}, "notes": ["The gradients are for atoms at rest. Vzz is the tensor's principal value of largest size. A coupling is the size of eQVzz/h, for the isotope's tabulated quadrupole moment Q (Stone, IAEA, INDC(NDS)-0833, 2021). A site's number counts its element's sites in the structure's order.", "Our tests had no ²H.", "The remaining notes are on the crystal's structure and ground state.", "The gap in r²SCAN is typically 20 to 30% too narrow, by our tests."], "structure": {"cell": {"a": 4.079, "c": 10.022}, "sites": [["Rb", "1a", 0, 0, 0], ["K", "2d", "1/3", "2/3", 0.3387], ["H", "1b", 0, 0, 0.5], ["H", "2d", "1/3", "2/3", 0.822]], "relaxed_in": "r²SCAN", "starting_structure": "a calculated one from the Open Quantum Materials Database"}, "values": {"sites": {"Rb": {"Vzz_1e21_V_per_m2": -2.25, "asymmetry": 0.0, "isotope": "87Rb", "quadrupole_coupling_size_MHz": 7.25, "highest_NQR_line_MHz": 3.63}, "K": {"Vzz_1e21_V_per_m2": 0.37, "asymmetry": 0.0, "Vzz_axis": "along c", "isotope": "39K", "quadrupole_coupling_size_MHz": 0.545, "highest_NQR_line_MHz": 0.272}, "H1": {"Vzz_1e21_V_per_m2": -0.006, "asymmetry": 0.0, "isotope": "2H", "quadrupole_coupling_size_MHz": 0.0004, "highest_NQR_line_MHz": 0.0003}, "H2": {"Vzz_1e21_V_per_m2": 0.0}}}, "ground_state": {"method": "r²SCAN", "program": "dft", "energy_above_hull_meV_per_atom": 4, "magnetic_order": "none"}, "notes_on_the_results": {"notes": ["At H2, Vzz is under 0.005 in size, and is counted as zero."]}, "run_times": {"this_property": ["r²SCAN single point with electric field gradients (6 atoms, 243 k-points): 6 s on 4 vCPUs (Intel Xeon)."]}}